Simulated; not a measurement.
{"formula": "Y3CoAl3Sn2", "space_group": "P-62m", "property": "plasma frequency and Fermi velocity", "method": {"name": "r²SCAN", "program": "The DFT code and BoltzTraP2 26.3.1", "known_error": "In our tests on 28 metals, its plasma frequencies missed the measured ones by 13% in the median and were mostly too high, most of all in the magnets Fe and FeSn, at 1.7 and 2.6 times the measured."}, "notes": ["BoltzTraP2 interpolated the bands from 296 irreducible k-points. The sums over the Fermi surface are at 300 K, without spin–orbit coupling. The plasma frequency is Drude's, unscreened. All electrons are taken to have one mean free path λ, which isn't calculated. Correlations that make electrons heavier are left out.", "These are the figures of the magnetic order that is given, and can change much with that order.", "The remaining notes are on the crystal's structure and ground state.", "r²SCAN puts the magnetic metals Cr, Fe and Co too low in energy beside many of their compounds, so one that has been made can seem unstable, most of all where that element is among its competing phases."], "caution": "The crystal's structure or ground state is in some doubt; see the notes after the results.", "structure": {"cell": {"a": 7.214, "c": 4.272}, "sites": [["Y", "3f", 0.3834, 0, 0], ["Co", "1a", 0, 0, 0], ["Al", "3g", 0.7842, 0, 0.5], ["Sn", "2d", "1/3", "2/3", 0.5]], "relaxed_in": "r²SCAN", "starting_structure": "a calculated one from the Alexandria database"}, "values": {"plasma_frequency_eV": 2.88, "rms_fermi_velocity_1e5_m_per_s": 4.85, "resistivity_times_mean_free_path_1e-16_ohm_m2": 30.2, "lowest_plasma_frequency_eV": 2.84, "highest_plasma_frequency_eV": 2.9, "resistivity_times_mean_free_path_along_best_axis_1e-16_ohm_m2": 29.4, "resistivity_times_mean_free_path_along_worst_axis_1e-16_ohm_m2": 30.6}, "ground_state": {"method": "r²SCAN", "program": "dft", "energy_above_hull_meV_per_atom": 57, "magnetic_order": "antiferromagnetic", "kind_of_order_is_decided_in_this_method": false}, "notes_on_the_results": {"notes": ["The plasma frequency is 2.90 eV in the ab plane and 2.84 along c, with a root mean square of 2.88. On their own k-mesh, these sums have 0.29 states per eV and atom at the Fermi level.", "The resistivity times λ is 30.6 × 10⁻¹⁶ Ω m² in the ab plane and 29.4 along c, with a harmonic mean of 30.2.", "The remaining notes are on the crystal's structure and ground state.", "The magnetic order is undecided, since the lowest states are too close to rank with confidence. DFT often gives a metal weak moments that the real one lacks, so this one's may not be real."]}, "run_times": {"this_property": ["r²SCAN single point with band energies, 7 runs (18 atoms, 294 k-points, spin-polarised): from 34 s (bands at 32 k-points) to 2.1 min (bands at 320 k-points) on 16 vCPUs (AMD EPYC), summing to 9.6 min.", "BoltzTraP2, band interpolation and Boltzmann transport, 4 runs (18 atoms, 16 bands): from 4 s (32 irreducible k-points) to 6 s (296 irreducible k-points) on 4 vCPUs (AMD EPYC), summing to 19 s.", "Together these used 2.6 vCPU-hours."]}}